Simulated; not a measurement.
{"formula": "Ni4CdP3", "space_group": "Imm2", "property": "orbital make-up of the electronic states", "method": {"name": "r²SCAN, with Löwdin's projections of the states", "program": "our DFT code", "known_error": "In our tests on 61 crystals, our DFT code and VASP agreed within 0.05 eV on a centre and 1 point on a share nine times in ten, but another choice of orbitals often changes a share by 10 to 60% of itself, and typically moves a centre by 0.1 eV, or by 0.3 for an early metal's d and 0.7 for a metal's p."}, "notes": ["Our DFT code projects the states on free atoms' orbitals, made orthogonal by Löwdin's method, and our own script averages over energy, so counts and shares are approximate.", "A shell's centre is the mean energy of the middle 80% of its filled states, over all its element's atoms, and its marks are the means around their 10% and 90% points. Its count includes its share of the bonds, so a formally empty shell has one too.", "In our tests against measurement (in arXiv:1505.05245 and arXiv:2007.11150), r²SCAN put the d states of Zn and Cd 1.6 to 3.2 eV too high.", "Energies are from the Fermi level, and states are counted down to −12 eV, or −17 for Cd 4d and P 3p. A shell may have gaps between its marks, so its centre is a mean and needn't be a level. Weight in a distant band can pull a mark far out, and the centre too.", "Densities of states are of both spins, and are converged to about 5%, except beside narrow peaks and in dips. Those at the Fermi level are averaged over about 0.1 eV, so beside a steep edge they take in its tail.", "The rest of the states lies in shells that aren't named, such as most elements' outer s, or in no orbital, as between the atoms. Most metals' empty p shells aren't projected on, so their neighbours' counts and shares take in part of that weight."], "structure": {"cell": {"a": 3.336, "b": 10.873, "c": 5.691}, "sites": [["Ni", "4d", 0, 0.1244, 0], ["Ni", "4d", 0, 0.3374, 0.1388], ["Cd", "2a", 0, 0, 0.4157], ["P", "2b", 0, 0.5, 0.363], ["P", "4d", 0, 0.2932, 0.7529]], "relaxed_in": "r²SCAN", "starting_structure": "a calculated one, made by putting other elements into a structure from the Materials Project or the Crystallography Open Database and relaxing it with the learned potential PET-OMat"}, "values": {"filled_shells": {"Ni 3d": {"electrons_per_atom": 8.8, "centre_eV": -2.72, "lower_mark_eV": -4.9, "upper_mark_eV": -1.3}, "Cd 4d": {"electrons_per_atom": 10.0, "centre_eV": -9.37, "lower_mark_eV": -9.6, "upper_mark_eV": -8.9}, "P 3p": {"electrons_per_atom": 3.9, "centre_eV": -4.97, "lower_mark_eV": -7.6, "upper_mark_eV": -1.4}}, "states_at_the_fermi_level_per_eV_per_atom": 0.41, "mean_states_per_eV_per_atom_in_ranges_from_the_fermi_level": {"−1.5 to 0 eV": 0.53, "−0.3 to 0 eV": 0.42, "0 to 0.3 eV": 0.34, "0 to 1.5 eV": 0.44}, "shares_at_the_fermi_level_percent": {"Ni 3d": 55, "P 3p": 31, "Cd 4d": 1, "the rest": 14}, "states_at_the_fermi_level_per_eV_per_atom_of_its_element": {"Ni 3d": 0.45, "Cd 4d": 0.017, "P 3p": 0.34}}, "ground_state": {"method": "r²SCAN", "program": "our DFT code", "energy_above_hull_meV_per_atom": 3, "magnetic_order": "none"}, "notes_on_the_results": {"notes": ["Within 1.5 eV of the Fermi level the density of states, per eV and atom and averaged over about 0.1 eV, is highest (0.93) at −1.35 eV. Within 1.5 eV of the Fermi level it is lowest (0.31) at +0.75 eV."]}, "run_times": {"this_property": ["Our DFT code, r²SCAN single point with density of states (8 atoms, 11×11×11 k-mesh, 21×21×21 k-mesh for the density of states): 90 s on 16 vCPUs (Intel Xeon)."]}}